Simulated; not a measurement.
{"film": "amorphous In–Zn oxide (In:Zn = 1:3)", "defect": "one added H", "method": "Plane-wave PAW DFT in VASP 6.6.1, with the potentials In_d, Ga_d_GW, Zn, O and H, at 450 eV, in a periodic amorphous cell of about 72 metal atoms, made self-consistent at the one k-point (¼, ¼, ¼). Each run begins with a rough one in PBEsol, which in a charged cell gives a BRMIX warning, as it starts from neutral atoms. Every run is a single point at a structure that r²SCAN relaxed in our DFT code, in a cell that a learned potential had quenched. A defect's structure is a minimum from a search about one site. It needn't be the lowest there, nor its charge the stable one. The cell has one defect for about 100 O, and a uniform background cancels any charge. Its O are matched to the perfect film's by the least movement, which also names any vacant site, and a distance from the defect is from the nearest of that site and its H. r²SCAN and LAK are meta-GGAs, and HSE06 is a screened hybrid. A quadrupole coupling, as NMR sees it, is C_Q = eQV_zz/h, where V_zz is the largest principal value in size of the electric field gradient at the nucleus, with the atoms at rest and no spin. η is that tensor's asymmetry, from 0 to 1, and near 1 the sign of C_Q means little. Q is 2.85783 for ²H, −25.58 for ¹⁷O, 772 for ¹¹⁵In, 107 for ⁷¹Ga and 122 for ⁶⁷Zn, in mb (Pyykkö, Mol. Phys. 116, 1328, 2018), the last good to 8%. The cores are frozen, so their polarisation is left out. The atoms described are any H, any hydroxyl's O, the nearest metal to any H on metal and, where electrons are trapped, the nearby metal or pair of metals whose spheres gain most s electrons in r²SCAN. Beside an H, those must also match the metals that hold the electrons in our DFT code. If that leaves no O or no metal, the most changed one is added, which is that within 4 Å whose 1s level the defect moves most, up or down. In, Ga and Zn count as bonded to O within 2.65, 2.35 and 2.5 Å, and to H within 2.45, 2.2 and 2.25, and H to O within 1.3.", "film's_making": "The film is modelled by 7 cubic, periodic and stoichiometric cells of 153 atoms, with no surface and no hydrogen of their own. A learned potential cooled each from a melt, at 30 K/ps from 1,900 to 700 K, at no pressure. Most compositions were cooled more slowly, but those like this one then tend to crystallise. 3 more of this film's cells were dropped for beginning to crystallise. r²SCAN relaxed the cells to zero pressure, though a cube keeps a shear stress of about 1 GPa, and aged them: it put a vacancy (neutral, and +2) or a proton at each O, or a hydride beside each metal atom, relaxed, undid that and relaxed again, and kept any form that was over 0.04 eV lower with no O–O or metal–metal bond. A wider search can still find lower ones. A sputtered or ALD film isn't made so, and its structure may differ.", "known_errors": "Against PySCF's r²SCAN with all electrons in 11 small molecules, the gradients at In, Ga and Zn were on average 10 to 12% too small with the usual potentials, and 2 to 4% with semicore ones, which free the next s and p shells. With either they were about 4% too small at O, and 3% too large at H. In four cells of amorphous InGaZnO₄, semicore potentials raised In's by 10%, Ga's by 9% and Zn's by 4%. No value here is corrected for that. In five defects' cells with the usual potentials, a cutoff of 600 eV or four k-points moved an element's in r²SCAN by under 1% on average. No larger cell was tried, and no second code has repeated a film.", "lab_check": "Against seven measured couplings of Zn, Ga and O in crystalline oxides and hydroxides, r²SCAN's median miss was 20%, which misses our bar of 15%, LAK's 20% and HSE06's 18%. r²SCAN's were 20 to 26% too small at three Ga, 43% at the one Zn, and up to 17% too large at three O. With semicore potentials, which we tried afterwards, its median miss was 18%. We found none at In or H, or in a film.", "series": "Quadrupole couplings: added H atoms in amorphous In–Zn oxide (In:Zn = 1:3)", "cell": {"name": "cell 6, site 104, from a later search", "atoms_with_no_defect": "In18 Zn54 O81", "side_Å": 12.46, "film's_density_g/cm³": 6.03}, "charge": "+1", "hydrogen_is": "a hydroxyl", "atoms_within_4_Å_of_the_defect_or_described_below,_by_their_numbers_in_this_cell,_xyz_in_Å": "H 153: 0.00 0.00 0.00; O 98: 0.76 0.26 0.60; O 100: -0.89 -0.78 -1.14; Zn 18: 0.37 -2.22 -0.68; Zn 71: 1.09 -1.00 2.04; In 17: 0.63 2.25 1.14; O 94: 2.03 -1.32 -1.37; In 5: 1.98 0.75 -1.91; Zn 56: -2.73 -0.43 -0.87; O 99: -1.13 2.77 -0.18; O 102: 1.50 -2.52 0.93; O 142: 1.50 2.53 -0.91; Zn 53: -0.65 -0.44 -3.07; O 126: -0.89 1.64 2.78; O 104: -0.68 -1.53 2.91; O 113: 0.29 1.29 -3.21; Zn 44: -2.24 -2.00 1.99; Zn 64: 3.19 -1.72 0.19; O 91: -3.51 0.66 0.64; In 0: -0.21 3.09 -2.16; Zn 55: -2.99 2.34 -0.44; Zn 49: -0.39 0.11 3.90", "about_this_form": ["The film doesn't go back once this defect is undone, so its changes include a lasting rearrangement."], "nuclei": [{"nucleus": "²H of atom 153", "is": "a hydroxyl's H", "neighbours_(and_how_many_O_each_metal_has)": "nearest O at 1.001 and 1.65 Å; its O has Zn at 1.94 Å (4 O), In at 2.07 Å (6 O)", "C_Q_MHz": {"r²SCAN": 0.189, "LAK": 0.186, "HSE06": 0.189}, "η": {"r²SCAN": 0.08, "LAK": 0.08, "HSE06": 0.08}}, {"nucleus": "¹⁷O of atom 98", "is": "a hydroxyl's O", "neighbours_(and_how_many_O_each_metal_has)": "Zn at 1.94 Å (4 O), In at 2.07 Å (6 O); H at 1.001 Å", "from_the_defect_Å": 1.0, "in_the_perfect_film": "Zn at 1.93 Å (4 O), Zn at 1.93 Å (4 O), In at 2.02 Å (4 O)", "moved_from_there_Å": 0.32, "in_the_perfect_film_in_r²SCAN": {"C_Q_MHz": 2.31, "η": 0.86}, "C_Q_MHz": {"r²SCAN": -4.94, "LAK": -5.21, "HSE06": -4.95}, "η": {"r²SCAN": 0.81, "LAK": 0.69, "HSE06": 0.86}}, {"nucleus": "⁶⁷Zn of atom 44", "is": "the most changed metal within 4 Å", "neighbours": "O at 1.87, 1.87 and 1.90 Å; nearest metal Zn at 2.74 Å", "from_the_defect_Å": 3.6, "in_the_perfect_film": "O at 1.95, 1.96, 1.97 and 2.05 Å; nearest metal Zn at 2.95 Å", "moved_from_there_Å": 0.47, "in_the_perfect_film_in_r²SCAN": {"C_Q_MHz": 18.3, "η": 0.54}, "C_Q_MHz": {"r²SCAN": 56.5, "LAK": 57.5, "HSE06": 57.4}, "η": {"r²SCAN": 0.19, "LAK": 0.18, "HSE06": 0.21}}], "other_atoms_within_4_Å": {"columns": "the atom (and its neighbours), its distance from the defect in Å, C_Q in MHz in the perfect film in r²SCAN, the same here in r²SCAN, LAK and HSE06, and η here in r²SCAN", "rows": ["O 100 (Zn3, was Zn4) 1.65 2.30 3.68 3.49 3.85 0.08", "Zn 18 (4 O) 2.36 24.1 25.7 26.2 25.8 0.41", "Zn 71 (4 O) 2.52 13.2 -20.4 -20.7 -21.3 0.87", "In 17 (6 O, was 4 O) 2.60 290 -221 -218 -231 0.89", "O 94 (InZn3) 2.78 2.08 2.45 2.40 2.51 0.29", "In 5 (5 O) 2.85 228 248 244 260 0.63", "Zn 56 (4 O) 2.90 15.2 -17.9 -18.2 -18.8 0.99", "O 99 (In2Zn2, was InZn3) 2.99 -2.36 -1.63 -1.51 -1.66 0.13", "O 102 (Zn4) 3.08 1.09 1.51 -1.41 1.55 0.94", "O 142 (In3Zn) 3.08 3.64 2.37 2.26 2.45 0.76", "Zn 53 (4 O) 3.17 -9.0 -9.4 -9.6 -9.8 0.61", "O 126 (In2Zn2, was InZn2) 3.35 2.87 2.96 2.77 3.11 0.39", "O 104 (Zn4) 3.35 -2.72 2.81 2.70 2.90 0.73", "O 113 (In3Zn) 3.48 2.92 2.40 2.19 2.60 0.66", "Zn 64 (4 O) 3.63 16.9 17.3 17.6 17.6 0.67", "O 91 (InZn3) 3.63 -2.93 3.39 3.20 3.50 0.90", "In 0 (5 O, was 6 O) 3.78 231 273 271 290 0.69", "Zn 55 (4 O) 3.82 22.1 20.3 20.7 20.7 0.35", "Zn 49 (4 O, was 3 O) 3.92 55.0 30.4 30.9 30.7 0.36"]}, "run_times": ["r²SCAN ground state, with core levels and field gradients, in VASP, 2 runs (153 to 154 atoms): 433 to 536 s each on 16 vCPUs (Intel Xeon).", "LAK ground state, with core levels and field gradients, in VASP (154 atoms): 536 s on 16 vCPUs (Intel Xeon).", "HSE06 ground state, with core levels and field gradients, in VASP (154 atoms): 2,284 s on 16 vCPUs (AMD EPYC)."]}